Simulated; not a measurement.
{"formula": "Na6CrP4", "space_group": "P6_3mc", "property": "electric field gradients and quadrupole couplings", "method": {"name": "r²SCAN", "program": "dft", "known_error": "In our tests on 74 crystals, 83 quadrupole couplings of various elements lay typically 10% from the measured ones, and within 25% four times in five, though small ones can be far off."}, "notes": ["The gradients are for atoms at rest. Vzz is the tensor's principal value of largest size. A coupling is the size of eQVzz/h, for the isotope's tabulated quadrupole moment Q (Stone, IAEA, INDC(NDS)-0833, 2021). A site's number counts its element's sites in the structure's order.", "The remaining notes are on the crystal's structure and ground state.", "r²SCAN puts the magnetic metals Cr, Fe and Co too low in energy beside many of their compounds, so one that has been made can seem unstable, most of all where that element is among its competing phases."], "caution": "Some of these results are doubtful; see the notes after them.", "structure": {"cell": {"a": 8.973, "c": 7.037}, "sites": [["Na", "6c", 0.1465, 0.8535, 0], ["Na", "6c", 0.4699, 0.5301, 0.3177], ["Cr", "2b", "1/3", "2/3", 0.707], ["P", "2b", "1/3", "2/3", 0.018], ["P", "6c", 0.1988, 0.8012, 0.6081]], "relaxed_in": "r²SCAN", "starting_structure": "a calculated one from the Alexandria database"}, "values": {"sites": {"Na1": {"Vzz_1e21_V_per_m2": 0.58, "asymmetry": 0.93, "Vzz_axis": "at 81° to its shortest bond (to P)", "isotope": "23Na", "quadrupole_coupling_size_MHz": 1.47, "highest_NQR_line_MHz": 0.835}, "Na2": {"Vzz_1e21_V_per_m2": -0.68, "asymmetry": 0.53, "Vzz_axis": "at 42° to its shortest bond (to P)", "isotope": "23Na", "quadrupole_coupling_size_MHz": 1.7, "highest_NQR_line_MHz": 0.89}, "Cr": {"Vzz_1e21_V_per_m2": -0.082, "asymmetry": 0.0, "isotope": "53Cr", "quadrupole_coupling_size_MHz": 0.299, "highest_NQR_line_MHz": 0.149}, "P1": {"Vzz_1e21_V_per_m2": -0.84, "asymmetry": 0.0}, "P2": {"Vzz_1e21_V_per_m2": 0.21, "asymmetry": 0.67}}}, "ground_state": {"method": "r²SCAN", "program": "dft", "energy_above_hull_meV_per_atom": 49, "magnetic_order": "none"}, "notes_on_the_results": {"notes": ["Where the asymmetry is near 1, Vzz's sign and axis say little.", "The remaining notes are on the crystal's structure and ground state.", "At its size, the gap in r²SCAN is typically 20 to 40% too narrow, by our tests, and can be under half the real one."]}, "run_times": {"this_property": ["r²SCAN single point with electric field gradients (22 atoms, 150 k-points): 77 s on 4 vCPUs (Intel Xeon)."]}}